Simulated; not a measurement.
{"formula": "Hg2I3Cl", "space_group": "Pmm2", "property": "relaxed structure and formation energy", "method": {"name": "r²SCAN+rVV10", "program": "dft", "known_error": "On layered crystals in our tests, it missed measured formation enthalpies by 0.08 eV per atom and volumes by 1.9% on average. Its competing phases and elements may have used any of our builds. Put on one zero, their energies agreed within 0.13 meV per atom in nine of ten, but about one magnetic run in fifty ended in another state."}, "notes": ["The values with spin–orbit coupling rest on a further run, with no atom moved. All the others leave it out.", "The hull is built from a list of measured and predicted phases of these elements, in the same method. Most of those were relaxed by a learned potential and then loosely by DFT, which in a few left the potential's cell as it was.", "A label such as Hg1 counts that element's sites, in the structure's order.", "The formation energy is relative to solid Hg, solid I₂ and Cl₂ molecules.", "Our list of phases has no other structure of this formula, so none was compared.", "The gap of a halide in r²SCAN+rVV10 is typically 25 to 35% too narrow, by our tests.", "With spin–orbit coupling a gap in r²SCAN+rVV10 is usually too narrow, so it needn't be nearer the real one than the gap without."], "caution": "Some of these results are doubtful; see the notes after them.", "structure": {"cell": {"a": 4.332, "b": 4.441, "c": 11.464}, "sites": [["Hg", "1a", 0, 0, 0], ["Hg", "1d", 0.5, 0.5, 0.4642], ["I", "1b", 0, 0.5, 0.309], ["I", "1b", 0, 0.5, 0.8521], ["I", "1c", 0.5, 0, 0.617], ["Cl", "1c", 0.5, 0, 0.1199]], "relaxed_in": "r²SCAN+rVV10", "before_relaxation": {"source": "a calculated one from the Open Quantum Materials Database", "space_group": "Pmm2", "cell": {"a": 4.359, "b": 4.538, "c": 12.535}, "sites": [["Hg", "1a", 0, 0, 0], ["Hg", "1d", 0.5, 0.5, 0.4904], ["I", "1b", 0, 0.5, 0.3455], ["I", "1b", 0, 0.5, 0.8648], ["I", "1c", 0.5, 0, 0.6323], ["Cl", "1c", 0.5, 0, 0.1143]]}}, "values": {"formation_energy_eV_per_atom": -0.434, "energy_above_hull_meV_per_atom": 26, "cohesive_energy_eV_per_atom": 1.63, "band_gap_eV": 1.26, "gap_is_direct": true, "least_direct_gap_eV": 1.26, "density_g_per_cm3": 6.15, "volume_Å3_per_atom": 36.76, "magnetic_order": "none", "formation_energy_with_spin_orbit_eV_per_atom": -0.433, "band_gap_with_spin_orbit_eV": 1.05, "least_direct_gap_with_spin_orbit_eV": 1.05, "dimensions_of_bonding": 2, "is_polar": true, "nearest_neighbours_Å": {"Hg–Cl": 2.57, "Hg–I": 2.79}, "neighbours": {"Hg1": "2 Cl at 2.57 Å and 2 I at 2.79 Å [HgCl₂I₂ tetrahedron, angles 105 to 115°]", "Hg2": "4 I (2 at 2.80 and 2 at 2.83 Å) [HgI₄ tetrahedron, angles 101 to 113°]", "I1": "2 Hg at 2.80 Å (101° apart)", "I2": "2 Hg at 2.79 Å (105° apart)", "I3": "2 Hg at 2.83 Å (103° apart)", "Cl": "2 Hg at 2.57 Å (115° apart)"}, "lowest_mixture_of_other_formulas": [{"formula": "HgI2", "space_group": "Cmc2_1", "share_of_atoms": 0.75, "formation_energy_eV_per_atom": -0.332, "structure_is_from": "the Materials Project"}, {"formula": "HgCl2", "space_group": "Pnma", "share_of_atoms": 0.25, "formation_energy_eV_per_atom": -0.845, "structure_is_from": "the Materials Project"}], "energy_above_that_mixture_meV_per_atom": 26}, "notes_on_the_results": {"notes": ["DFT reaches this structure both by itself and after a learned potential has taken the relaxation's first steps. No distortion of lower symmetry was looked for, except any that an order of spins or orbitals brings, so the crystal may be unstable against one.", "The crystal's relaxation moved far from the starting structure.", "Through its 2 I and 2 Cl, Hg1 shares corners with 4 Hg (Hg–Cl/I–Hg 105 to 115°). Through its 4 I, Hg2 shares corners with 4 Hg (Hg–I–Hg 101 to 103°).", "The strongest bonds, judged by their lengths, form layers, and the shortest contact between those is I–Cl at 3.78 Å.", "No moments survive from a start with parallel spins.", "The band gap is direct, at Γ."]}, "run_times": {"relaxation_and_ground_state": ["The learned potential PET-MAD, first guess at the structure, which DFT may not use (6 atoms): 17 s on 4 vCPUs (Intel Xeon).", "r²SCAN+rVV10 single point, 3 runs (6 atoms): from 10 s (32 k-points) to 28 s (40 k-points, spin-polarised) on 4 vCPUs (Intel Xeon), summing to 55 s.", "r²SCAN+rVV10 relaxation, 3 runs (6 atoms): from 11 s (32 k-points, 2 steps) to 46 s (36 k-points, 7 steps) on 4 vCPUs (Intel Xeon), summing to 73 s.", "r²SCAN+rVV10 relaxation (6 atoms, 196 k-points, 2 steps): 12 s on 16 vCPUs (Intel Xeon).", "r²SCAN+rVV10 single point with band energies, 2 runs (6 atoms, 48 k-points): 17 s (bands at 4 k-points) and 23 s (bands at 84 k-points) on 4 vCPUs (Intel Xeon).", "r²SCAN+rVV10+SOC single point with band energies (6 atoms, 32 k-points, bands at 11 k-points): 26 s on 4 vCPUs (Intel Xeon).", "r²SCAN+rVV10+SOC single point with band energies (6 atoms, 32 k-points, with a search for the band edges over many further k-points): 10 s on 16 vCPUs (Intel Xeon).", "Together these used 20 vCPU-minutes."]}}